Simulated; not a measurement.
{"formula": "HfCoSb", "space_group": "F-43m", "property": "point defect", "of": {"defect": "Sb vacancy"}, "method": {"name": "HSE06 supercell at one k-point, with the atoms held where r²SCAN left them after a search in PBEsol, and corrected for its size", "program": "VASP 6.6.1, with our DFT code for the band gap and the permittivities, and pydefect 0.10.1 for the correction"}, "notes": ["Each charge's spin was chosen at a k-point that splits degenerate levels, and in PBEsol unless another came close there, so a higher one may be the true one.", "HSE06 may make the gap of a non-magnetic compound of Co far too wide, as it does pyrite's by over 1 eV, so levels may lie nearer one edge or both than is given.", "The remaining notes are on the crystal's structure and ground state.", "The gap in r²SCAN is typically 20 to 30% too narrow, by our tests."], "caution": "Some of these results are doubtful; see the notes after them.", "structure": {"cell": {"a": 6.028}, "sites": [["Hf", "4a", 0, 0, 0], ["Co", "4c", 0.25, 0.25, 0.25], ["Sb", "4b", 0.5, 0.5, 0.5]], "relaxed_in": "r²SCAN", "starting_structure": "a calculated one from the Open Quantum Materials Database"}, "values": {"host_band_gap_eV": 1.48}, "ground_state": {"method": "r²SCAN", "program": "our DFT code", "energy_above_hull_meV_per_atom": 0, "magnetic_order": "none"}, "notes_on_the_results": {"notes": ["Charges from +3 to −3 were calculated, in a supercell of 48 atoms whose images lie 10.4 Å apart. There, at one mean-value k-point, away from Γ, VASP relaxed 17 defect structures with PBEsol, and then, with r²SCAN, the best at each charge that the defect held. A relaxation stops, often at its first step in the second functional, once it is predicted to gain under 4 meV more in the first or 8 meV in the second, and that gain is counted. One that runs out of steps may have up to 50 meV left. The size correction (after Kumagai and Oba) uses a static permittivity of 24.", "VASP then ran HSE06 on five of the defect's structures and on the perfect cell, with the atoms held. Those are the states that were stable in r²SCAN or might become so, and the hybrid hasn't tested any other charge. The valence-band top is the perfect cell's highest level, moved by r²SCAN's step from its k-point to the true top, and the gap of 1.5 eV is HSE06's by our DFT code. These values leave out spin–orbit coupling, which narrows the ground state's gap by 0.03 eV.", "In a hybrid, at least one of this crystal's defects came out stable throughout the gap with its spin spread over many atoms. So the host's own atoms probably take moments in any cell that has spin, which then lies far too low beside those that were run without it. No charge or level here is settled.", "The study in r²SCAN has these doubts. A separate search, for the crystal's doping limits, found this defect lower, with a formation energy at the valence-band top of 9.32 eV at a charge of −4. So which charges are stable isn't settled, nor is any level or energy that this undercuts. The hybrid ran only on its structures, so a level beside a charge of −4 isn't settled here either.", "As the Fermi level rises through the gap, the defect's charge seems to go from +1 to 0, then −1, then −2. (+1/0) isn't settled, and came out 0.97 eV above the valence-band top and 0.51 eV below the conduction-band bottom. (0/−1) isn't settled, and came out 1.02 eV above the valence-band top and 0.46 eV below the conduction-band bottom. (−1/−2) isn't settled, and came out 1.18 eV above the valence-band top and 0.30 eV below the conduction-band bottom.", "Counting from the valence-band top, the study from r²SCAN's energies, in the same gap, has (+1/0) at 0.72 eV; (0/−1) at 0.81 eV; (−1/−2) at 0.97 eV.", "At a charge of +1, its 4 nearest Co (at first 2.61 Å away) move about 0.05 Å outwards, and its 6 nearest Hf (at first 3.01 Å away) move by under 0.05 Å on average. At a charge of 0, with one unpaired electron, its 4 nearest Co (at first 2.61 Å away) move about 0.1 Å outwards, and its 6 nearest Hf (at first 3.01 Å away) move about 0.05 Å inwards. At a charge of −1, with two unpaired electrons and 46% of the atoms' spin on three Co and four Hf, its 4 nearest Co (at first 2.61 Å away) move about 0.1 Å outwards, and its 6 nearest Hf (at first 3.01 Å away) move about 0.05 Å inwards. At a charge of −2, with three unpaired electrons, its 4 nearest Co (at first 2.61 Å away) move about 0.1 Å outwards, and its 6 nearest Hf (at first 3.01 Å away) move about 0.1 Å inwards.", "That near the conduction-band bottom, and at so high a charge, (−1/−2) may not lie in the gap at all, given the error of the correction for the cell's size.", "In r²SCAN another spin lay about as low at a charge of −1. The hybrid wasn't run with that spin, so such a charge may be more stable than it seems here."], "on_the_method": {"known_error": "This sort of defect wasn't checked systematically, but donors' levels deeper than 0.1 eV were 0.3 eV from measured ones on average, and anion vacancies' 0.5 eV."}}, "run_times": {"this_property": ["Our DFT code, r²SCAN single point (3 atoms, 6×6×6 k-mesh): 4 s on 4 vCPUs (Intel Xeon).", "Our DFT code, HSE06 single point with band energies (3 atoms, 7×7×7 k-mesh, bands at 4 k-points): 31 s on 16 vCPUs (Intel Xeon).", "Our DFT code, r²SCAN single point with band energies (3 atoms, 7×7×7 k-mesh, bands at 4 k-points): 3 s on 4 vCPUs (Intel Xeon).", "Our DFT code, r²SCAN DFPT Γ-point phonons, permittivity and Born charges with their ground state (3 atoms, 7×7×7 k-mesh, further k-points of its own for the field's response): 13 s on 4 vCPUs (AMD EPYC).", "pydefect, finite-size charge corrections, 24 runs: 1 to 3 s each on 4 vCPUs, summing to 46 s.", "Its runs, timed or not, include those on the perfect crystal, and the semilocal search for the defect's structures."]}}